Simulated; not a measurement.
{"formula": "Cd5Te4S", "space_group": "R3m", "property": "surface energy and band edges", "of": {"face": "(1 1 -2 6)", "terminations": ["Cd, with S at 0.14 Å beneath it as cut", "Te, with Cd at 0.24 Å, Te at 0.37 Å, Cd at 0.61 Å and Te at 0.91 Å beneath it as cut"]}, "method": {"name": "r²SCAN+rVV10 on a slab", "program": "dft"}, "notes": ["The cut breaks 6.7 Cd–Te (2.80 to 2.82 Å) and 1.3 Cd–S (2.67 Å) bonds per nm², for the two new faces together.", "The slab's two sides differ, so its energy and stress are their means, and any pair of numbers is in the order of the terminations.", "The slab is bare and stoichiometric. A learned potential (PET-OMat) chose its cut.", "The values leave out spin–orbit coupling.", "The remaining notes are on the crystal's structure and ground state.", "Without spin–orbit coupling, a narrow gap in r²SCAN+rVV10 of a compound of Sb, Te, Hg or Tl can be too wide as well as too narrow.", "With spin–orbit coupling a gap in r²SCAN+rVV10 is usually too narrow, so it needn't be nearer the real one than the gap without."], "caution": "Some of these results are doubtful; see the notes after them.", "values": {"mean_surface_energy_J_per_m2": null, "ionisation_energy_eV": null, "electron_affinity_eV": null}, "structure": {"cell": {"a": 4.513, "c": 55.361}, "sites": [["Cd", "3a", 0, 0, 0], ["Cd", "3a", 0, 0, 0.1949], ["Cd", "3a", 0, 0, 0.3898], ["Cd", "3a", 0, 0, 0.5974], ["Cd", "3a", 0, 0, 0.7923], ["Te", "3a", 0, 0, 0.1441], ["Te", "3a", 0, 0, 0.5466], ["Te", "3a", 0, 0, 0.7416], ["Te", "3a", 0, 0, 0.949], ["S", "3a", 0, 0, 0.3441]], "relaxed_in": "r²SCAN+rVV10", "starting_structure": "a calculated one from the Materials Project", "slab": {"atoms": 80, "thickness_A": 17.5, "surface_cell": {"a": 7.82, "b": 19.18, "gamma": 82.2}}}, "ground_state": {"method": "r²SCAN+rVV10", "program": "dft", "energy_above_hull_meV_per_atom": 31, "magnetic_order": "none"}, "notes_on_the_results": {"notes": ["As cut, the slab has an electric field inside, from a polar cut or from charge that passes between its sides, and it wasn't relaxed. Another termination of this face needn't have one. Such a field tilts a slab's levels, and makes its energy depend on its thickness. So its figures are unreliable, and none is given as a value."], "on_the_method": {"known_error": "None applies, since it gives no value."}}, "run_times": {"this_property": ["The learned potential PET-OMat, first guess at the structure, which DFT may not use (10 atoms): 12 s on 4 vCPUs (AMD EPYC).", "The learned potential PET-OMat, screening and relaxations of candidate slabs, 4 runs (at most 128 atoms): from 68 s (1 face) to 3.9 min (14 faces) on 16 vCPUs (AMD EPYC), summing to 8.9 min.", "r²SCAN+rVV10 relaxation in a fixed cell (50 atoms, 6 k-points, cell with vacuum, 4 steps): 61 s on 16 vCPUs (AMD EPYC).", "r²SCAN+rVV10 relaxation in a fixed cell (50 atoms, 5 k-points, cell with vacuum, 4 steps): 6 s on one H100 GPU.", "r²SCAN+rVV10 single point, 5 runs: from 36 s (10 atoms, 128 k-points) to 7.8 min (50 atoms, 8 k-points, cell with vacuum) on 4 vCPUs, summing to 11 min.", "r²SCAN+rVV10 single point (50 atoms, 7 k-points, cell with vacuum): 5 s on one H100 GPU.", "r²SCAN+rVV10 relaxation in a fixed cell, 2 runs (80 atoms, cell with vacuum): 4.1 min (5 k-points, 5 steps) and 4.3 min (6 k-points, 6 steps) on 16 vCPUs (Intel Xeon).", "r²SCAN+rVV10 single point, 15 runs: from 36 s (50 atoms, 4 k-points, cell with vacuum) to 14 min (80 atoms, 21 k-points, cell with vacuum) on 16 vCPUs, summing to 64 min.", "r²SCAN+rVV10 single point with band energies, 2 runs (80 atoms, cell with vacuum): 5.6 min (8 k-points, bands at 11 k-points) and 7.9 min (7 k-points, bands at 13 k-points) on 16 vCPUs (Intel Xeon).", "r²SCAN+rVV10 single point with band energies, 2 runs (10 atoms, bands at 1 k-point): 22 s (64 k-points) and 27 s (100 k-points) on 4 vCPUs (Intel Xeon).", "HSE06 single point (10 atoms, 64 k-points): 22 s on 16 vCPUs (AMD EPYC).", "HSE06 single point, 2 runs (50 atoms, cell with vacuum): 7.3 min (3 k-points) and 8.5 min (4 k-points) on 16 vCPUs (Intel Xeon).", "Together these used 31 vCPU-hours and 11 s of an H100.", "These runs were for 6 cuts of its faces together."]}}